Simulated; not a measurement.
{"formula": "K2NpSnO6", "space_group": "Fm-3m", "property": "electric field gradients and quadrupole couplings", "method": {"name": "r²SCAN+U (U = 1 eV on Np)", "program": "dft", "known_error": "In our tests on 74 crystals, none a known magnet or with a U, 83 quadrupole couplings lay typically 10% from the measured ones, but small ones can be far off, and in four salts with nearly degenerate d orbitals Fe's Mössbauer splittings were mostly 1.6 to 3 times too large."}, "notes": ["The gradients are for atoms at rest. Vzz is the tensor's principal value of largest size. A coupling is the size of eQVzz/h, for the isotope's tabulated quadrupole moment Q (Stone, IAEA, INDC(NDS)-0833, 2021).", "Spin–orbit coupling is left out, which can move the gradients at and beside Np and Sn. In our tests it moved some heavy elements' by next to nothing, and Bi's in Bi₂Se₃ by over half.", "The gradients are those of the magnetic state, whose order, uneven filling of the orbitals or slight distortion can give a site a gradient or an asymmetry that the structure's symmetry forbids. Where it makes a site's atoms differ, the largest is given. An NQR line leaves out the hyperfine field of that order, which would split it.", "The remaining notes are on the crystal's structure and ground state.", "The ground state's moments on neptunium are the spins alone, without the orbital moments that spin–orbit coupling brings. The real moments on neptunium, and their order, may be quite different, or they may vanish.", "With spin–orbit coupling a gap in r²SCAN+U is usually too narrow, so it needn't be nearer the real one than the gap without.", "r²SCAN+U can choose the wrong magnetic order, or give one to a crystal that really has none."], "caution": "The crystal's structure or ground state is in some doubt; see the notes after the results.", "values": {"sites": {"K": {"Vzz_1e21_V_per_m2": 0.0}, "Np": {"Vzz_1e21_V_per_m2": null}, "Sn": {"Vzz_1e21_V_per_m2": 0.021, "asymmetry": 0.0}, "O": {"Vzz_1e21_V_per_m2": 7.79, "asymmetry": 0.0, "Vzz_axis": "along ⟨100⟩ (along its bonds to Np and Sn)", "isotope": "17O", "quadrupole_coupling_size_MHz": 4.82, "highest_NQR_line_MHz": 1.45}}}, "structure": {"cell": {"a": 8.266}, "sites": [["K", "8c", 0.25, 0.25, 0.25], ["Np", "4a", 0, 0, 0], ["Sn", "4b", 0.5, 0.5, 0.5], ["O", "24e", 0.2497, 0, 0]], "relaxed_in": "r²SCAN+U (U = 1 eV on Np)", "starting_structure": "a calculated one from the Alexandria database"}, "ground_state": {"method": "r²SCAN+U", "program": "dft", "energy_above_hull_meV_per_atom": 20, "magnetic_order": "antiferromagnetic"}, "notes_on_the_results": {"notes": ["In 10²¹ V/m², Vzz comes out as +0.21 (asymmetry 0.00) at Np. That isn't given as a value, since the f shell may be partly filled, and this calculation can't be relied on for which of its orbitals are filled.", "Among the atoms of O, Vzz lies along 3 different directions.", "By Löwdin's projections, O's p orbital along the axis of Vzz holds 1.48 electrons, and the two across it 1.72 each on average. These counts move charge from anions to cations, so they compare only between sites with like neighbours, and to about 0.03 electron. In our tests such counts followed large changes of a gradient, but not always those of about 10%.", "The remaining notes are on the crystal's structure and ground state.", "The electrons with a U may settle in several states, and this is the lowest that a search found in this cell."]}, "run_times": {"this_property": ["r²SCAN+U single point with electric field gradients (20 atoms, 216 k-points, spin-polarised): 40 s on 16 vCPUs (Intel Xeon).", "r²SCAN+U single point (20 atoms, 216 k-points, spin-polarised): 53 s on 16 vCPUs (Intel Xeon).", "Together these used 25 vCPU-minutes."]}}